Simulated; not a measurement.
{"formula": "Y3Cu2Zn9", "space_group": "Immm", "property": "Bader charges", "method": {"name": "r²SCAN, with Bader's analysis of the density", "program": "our DFT code", "known_error": "In our tests on over 100 crystals, our DFT code's and VASP's mean charges of an element differed by 0.01 e in the median, and by about 0.3 e at most, in perchlorates, where our DFT code's match a calculation with all the electrons."}, "notes": ["Sites are numbered by element in the order of the structure's list, and are given only where an element's atoms differ by 0.05 e or more.", "A Bader charge is not an oxidation state: in a salt it's usually smaller, and in an alloy it also counts how the atoms share the space.", "Our own script averages the atoms' charges, and gives any maximum of the density on a bond between two like atoms of a non-metal or metalloid to those atoms.", "Electrons between the atoms, as in an electride, count as an atom's unless the density has a maximum there."], "structure": {"cell": {"a": 4.294, "b": 8.731, "c": 12.713}, "sites": [["Y", "2a", 0, 0, 0], ["Y", "4i", 0, 0, 0.2984], ["Cu", "4h", 0, 0.1832, 0.5], ["Zn", "2d", 0.5, 0, 0.5], ["Zn", "8l", 0, 0.2827, 0.1314], ["Zn", "8l", 0, 0.3574, 0.341]], "relaxed_in": "r²SCAN", "starting_structure": "a calculated one from the Alexandria database"}, "values": {"mean_charges_e": {"Y": 1.64, "Cu": -0.41, "Zn": -0.46}, "charges_of_unlike_sites_e": {"Zn1": -0.22, "Zn2": -0.43, "Zn3": -0.54}, "mean_basin_volumes_Å3": {"Y": 15.8, "Cu": 16.1, "Zn": 17.6}}, "ground_state": {"method": "r²SCAN", "program": "our DFT code", "energy_above_hull_meV_per_atom": 29, "magnetic_order": "none"}, "run_times": {"this_property": ["Our DFT code, r²SCAN single point with Bader charges (14 atoms, 400 k-points): 20 s on 16 vCPUs (AMD EPYC)."]}}